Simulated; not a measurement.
{"formula": "Cs3CuCd2F9", "space_group": "C2/m", "property": "refractive index and optical absorption", "method": {"name": "r²SCAN by independent particles, moved to HSE06's gap, without excitons, local fields, phonons or spin–orbit coupling", "program": "dft", "known_error": "We have no test on magnets, and in our tests on 54 other crystals with direct gaps over 1.2 eV, it missed the refractive index measured below the gap by 3% on average."}, "notes": ["The onsets share the error of HSE06's gap. In our tests on 44 magnetic insulators of 3d metals, HSE06 missed the measured gap, mostly an edge of absorption, by 0.7 eV on average, and was usually too wide.", "The remaining notes are on the crystal's structure and ground state.", "r²SCAN can choose the wrong magnetic order, or give one to a crystal that really has none."], "caution": "Some of these results are doubtful; see the notes after them.", "structure": {"cell": {"a": 10.644, "b": 6.24, "c": 7.599, "beta": 91.22}, "sites": [["Cs", "2a", 0, 0, 0], ["Cs", "4i", 0.3357, 0, 0.3336], ["Cu", "2c", 0, 0, 0.5], ["Cd", "4i", 0.3308, 0, 0.8228], ["F", "2b", 0, 0.5, 0], ["F", "4e", 0.25, 0.25, 0], ["F", "4i", 0.1465, 0, 0.6499], ["F", "8j", 0.0847, 0.2432, 0.3409]], "relaxed_in": "r²SCAN", "starting_structure": "a calculated one from the Alexandria database"}, "values": {"refractive_index_at_long_wavelengths": 1.55, "electronic_permittivity": 2.4, "refractive_index_at_589_nm": 1.56, "refractive_index_at_589_nm_by_polarisation": {"at 27° from c": 1.56, "along b": 1.56, "at 28° from a": 1.57}, "birefringence_at_long_wavelengths": 0.011, "birefringence_at_589_nm": 0.012, "abbe_number": 78, "onset_of_direct_absorption_at_1_per_μm_eV": 5.0, "onset_above_band_gap_eV": 0.95, "onset_of_direct_absorption_at_10_per_μm_eV": 6.33, "direct_absorption_at_589_nm_per_μm": 0, "efficiency_of_an_ideal_solar_cell_0.5_μm_thick_by_direct_absorption_percent": 0.0}, "ground_state": {"method": "r²SCAN", "program": "dft", "energy_above_hull_meV_per_atom": 20, "magnetic_order": "antiferromagnetic"}, "notes_on_the_results": {"notes": ["Every transition is moved up by 3.06 eV, which makes the least direct gap 4.07 eV, as in HSE06. That is also its band gap, to within 0.02 eV.", "The transition across r²SCAN's least direct gap is forbidden or nearly so: its Kane energy 2|p|²/m is under 0.01 eV. No transition at that point up to 3.0 eV higher has a mean Kane energy of 1 eV.", "Direct absorption that is under 1 per μm, but can still matter in a thick piece, begins at the least direct gap of 4.07 eV.", "Some polarisation reaches 1 per μm at 4.78 eV, but from 5.24 to 5.57 eV none does, and only at 5.63 eV do they all. The first polarisation lies along b and the last at 6° from c, 90° apart. In between, the strongest absorption falls back to 0.00 per μm, at 5.37 eV.", "Up to 11 eV, the mean ε₂, smoothed by 0.1 eV, has peaks of 0.21 at 5.7 eV, 0.45 at 6.4 eV and 0.83 at 9.1 eV.", "The shift exceeds the gap that it corrects, so the strength of the absorption near the edge is uncertain. Where that absorption is strong, the index is uncertain too, even at long wavelengths. In a magnet one shift for all transitions is crude, and those within an ion's own shell, which colour many such crystals, are missing.", "A weaker band lies below the main absorption, and the onset at 1 per μm may be either's.", "The remaining notes are on the crystal's structure and ground state.", "The crystal's relaxation began in space group P-3m1 with 15 atoms in the primitive cell, and didn't keep that symmetry.", "Without a U, the gap in r²SCAN of a compound with moments on an open d shell can be several times too narrow."]}, "run_times": {"this_property": ["HSE06 single point with band energies (30 atoms, 24 k-points, bands at 3 k-points, spin-polarised): 55 s on 32 vCPUs (Intel Xeon).", "r²SCAN single point with independent-particle optics (30 atoms, 72 k-points, 251 bands, k·p interpolation between the k-points, spin-polarised): 86 s on 16 vCPUs (Intel Xeon).", "r²SCAN single point with independent-particle optics (30 atoms, 72 k-points, 1 k-point for the optics, 40 empty bands, spin-polarised): 1.7 min on 16 vCPUs (Intel Xeon).", "Together these used 79 vCPU-minutes."]}}